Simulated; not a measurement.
{"formula": "Mg2AsN3", "space_group": "Cmc2_1", "property": "second-order optical susceptibility", "method": {"name": "r²SCAN perturbation theory to third order, for the electrons at low frequency with the ions held", "program": "The DFT code, with our own scripts for the figures over directions", "known_error": "In our tests on 17 crystals with gaps over 1.5 eV in r²SCAN, a main entry was typically 15% from the one measured with infrared light and at worst 3 times it, in NaNO₂, and small entries were far rougher."}, "notes": ["The response has local fields but no excitons, and keeps r²SCAN's own gap, which is about 3.4 eV on its k-mesh, though a mesh can miss the band edges.", "d is half of χ⁽²⁾, in Voigt's notation with x, y and z along a, b and c. Symmetry, and Kleinman's at low frequency, gives the entries that aren't listed, and all change sign in the inverted crystal.", "A powder's d is Kurtz and Perry's root mean square over orientations, which ignores phase matching. The largest d is a size, without its sign.", "Miller's ratio is the powder's d over the cube of the mean linear susceptibility.", "The remaining notes are on the crystal's structure and ground state.", "The gap in r²SCAN is typically 20 to 30% too narrow, by our tests."], "caution": "Some of these results are doubtful; see the notes after them.", "structure": {"cell": {"a": 9.93, "b": 5.746, "c": 5.035}, "sites": [["Mg", "8b", 0.1661, 0.163, 0], ["As", "4a", 0, 0.3333, 0.5007], ["N", "4a", 0, 0.3676, 0.8676], ["N", "8b", 0.1494, 0.1884, 0.414]], "relaxed_in": "r²SCAN", "starting_structure": "a calculated one, made by putting other elements into a structure from the Materials Project or the Crystallography Open Database and relaxing it with the learned potential PET-OMat"}, "values": {"powder_d_pm_per_V": 1.98, "largest_d_with_pump_and_harmonic_polarised_alike_pm_per_V": 2.57, "light_polarised_for_that_d": "at θ = 58° from z and φ = 0° from x", "d_pm_per_V": {"d31": -2.43, "d32": -1.76, "d33": 1.35}, "refractive_indices_for_light_polarised": {"along a": 2.077, "along b": 2.075, "along c": 2.144}, "miller_ratio_pm_per_V": 0.05}, "ground_state": {"method": "r²SCAN", "program": "dft", "energy_above_hull_meV_per_atom": 0, "magnetic_order": "none"}, "notes_on_the_results": {"notes": ["The k-points, the basis and the real-space grids leave an error of up to about 9% of the largest entry of χ⁽²⁾. That is the program's own bound, whose part from the k-points was 2 to 25 times the true error in our tests."]}, "run_times": {"this_property": ["r²SCAN DFPT Raman tensors and χ⁽²⁾ with their ground state (12 atoms, 3×3×3 k-mesh, 6×6×6 k-mesh for the field's response in a reduced basis): 6.3 min on 16 vCPUs (AMD EPYC)."]}}